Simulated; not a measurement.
{"formula": "MnPtAuZn", "space_group": "P4mm", "property": "Mössbauer parameters", "of": {"nucleus": "197Au"}, "method": {"name": "r²SCAN", "program": "dft", "known_error": "Those of linear gold(I) were 11 to 38% too small, and those of square-planar gold(III) up to 1.9 mm/s off, most of all where the measured one is near zero. These runs use the DFT code's usual PAW data, as the ground state did."}, "notes": ["The hyperfine field rests on the calculated magnetic order, leaves out its orbital and dipolar parts, which can be as large, and isn't given as a value. It has hardly been tested at this nucleus, and may be several times off.", "Spin–orbit coupling is left out, which can move the gradients at and beside Pt and Au. In our tests it moved some heavy elements' by next to nothing, and Bi's in Bi₂Se₃ by over half.", "The gradients are those of the magnetic state, whose order, uneven filling of the orbitals or slight distortion can give a site a gradient or an asymmetry that the structure's symmetry forbids.", "The remaining notes are on the crystal's structure and ground state.", "r²SCAN can give a metal moments that are too large, or that the real one lacks, and can choose the wrong order."], "values": {"sites": {"Au": {"isomer_shift_mm_per_s": null, "quadrupole_splitting_mm_per_s": 0.67, "Vzz_1e21_V_per_m2": 6.32, "asymmetry": 0, "Vzz_axis": "along c", "contact_hyperfine_field_T": null}}}, "structure": {"cell": {"a": 2.87, "c": 7.367}, "sites": [["Mn", "1a", 0, 0, 0], ["Pt", "1b", 0.5, 0.5, 0.2397], ["Au", "1b", 0.5, 0.5, 0.7324], ["Zn", "1a", 0, 0, 0.4741]], "relaxed_in": "r²SCAN", "starting_structure": "a calculated one from the Alexandria database"}, "ground_state": {"method": "r²SCAN", "program": "dft", "energy_above_hull_meV_per_atom": 8, "magnetic_order": "antiferromagnetic"}, "notes_on_the_results": {"notes": ["The parameters are for atoms at rest. Velocities are for the γ ray of 77.3 keV. The splitting has the sign of eQVzz, for the ground level's tabulated quadrupole moment Q of +547 mb (Stone, IAEA, INDC(NDS)-0833, 2021).", "At Au the isomer shift comes out as +2.29 mm/s.", "At Au the calculation gives a contact hyperfine field of zero.", "By Löwdin's projections in the DFT code, Au's d orbitals hold 9.74 electrons, and dxy + dx²−y² − (dxz + dyz)/2 − dz² is −0.01, with z along the axis of Vzz. These counts move charge from anions to cations, so they compare only between sites with like neighbours, and to about 0.03 electron. A positive imbalance makes Vzz more positive, but uneven p orbitals, which aren't counted, often outweigh it.", "The isomer shift is against a source in Pt, from the density at the nucleus by a straight line that is fitted to the measured shifts of 12 sites. It misses those by nearly a fifth of their range, so the shift isn't given as a value."]}, "run_times": {"this_property": ["r²SCAN single point with electric field gradients (8 atoms, 3,200 k-points, spin-polarised): 56 s on 16 vCPUs (Intel Xeon).", "r²SCAN single point with electric field gradients on a coarser k-mesh as a check (8 atoms, 1,728 k-points, spin-polarised): 3.8 min on 4 vCPUs (Intel Xeon).", "r²SCAN single point (8 atoms, 800 k-points, spin-polarised): 82 s on 4 vCPUs (AMD EPYC).", "Together these used 35 vCPU-minutes."]}}